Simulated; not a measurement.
{"series": "Core levels after adsorption of AlEt3 on bare silicides and aluminides", "what_changes": "the compound", "about": "These values are gathered from the members' own records, and the series may have further members that aren't given here. A pair of members is compared in the methods that have both. The methods disagree on it if two put it in opposite orders, each by more than any stated margin, and it's otherwise too close to tell if one is within that margin. Signs are counted likewise. A percentage is null where the mean size is within the margin. Agreement between methods doesn't show that they're right.", "quantities": [{"quantity": "Al 2p3/2 binding energy from the Fermi level, in eV", "methods_and_checks": ["Plane-wave PAW DFT in VASP 6.6.1, as the difference of total energies with and without a core hole, corrected on a surface for the hole's periodic images. Each functional takes the same structure, which r²SCAN+rVV10 in our DFT code relaxed, mostly from a learned potential's proposal. Each element's binding energies are tied to one measured line, so the functionals' agreement on their size shows little, and it's their changes between members that test them. The runs have a frozen core, and on our test molecules r²SCAN's 2p shifts of Al, Si, P and S were on average 6 to 7% larger than all-electron PySCF's, by up to 0.6 eV, and some metals' were off by as large a share or more. A small shift whose initial- and final-state parts nearly cancel can be off by a larger one. A member with unlike atoms of an element gives the sort that its note names. Unless the quantity names an element, that atom can be of another element from one member to the next, as the one that binds comes first. Outside metals each face has its own zero, its vacuum level, so a change of binding energy between faces includes that of their potentials, and spectra wouldn't show it as it stands. Members can differ in their site and coverage, and their own records have the known errors."], "members": [{"member": "bare C54-TiSi₂(001)", "note": "2p3/2 of Al in AlEt3, bonded to 3 C, and to Si and Ti of the surface; its sort is unchecked against measurements", "r²SCAN": 72.39, "RPBE": 72.4, "PBEsol": 72.35}, {"member": "bare CoSi₂(111), ending in a Si–Co–Si trilayer", "note": "2p3/2 of Al in AlEt3, bonded to 3 C, and to Si and Co of the surface; its sort is unchecked against measurements", "r²SCAN": 72.47, "RPBE": 72.55, "PBEsol": 72.51}, {"member": "bare NiSi(010), in the setting Pnma, whose b is the shortest axis", "note": "2p3/2 of Al in AlEt3, bonded to 3 C, and to 2 Ni of the surface; its sort is unchecked against measurements", "r²SCAN": 72.27, "RPBE": 72.33, "PBEsol": 72.27}, {"member": "bare NiAl(110)", "note": "2p3/2 of Al in AlEt3, bonded to 3 C, and to 2 Ni and Al of the surface; its sort is unchecked against measurements", "r²SCAN": 72.28, "RPBE": 72.36, "PBEsol": 72.31}, {"member": "bare RuAl(110)", "note": "2p3/2 of Al in AlEt3, bonded to 3 C, and to 2 Ru and Al of the surface; its sort is unchecked against measurements", "r²SCAN": 72.26, "RPBE": 72.31, "PBEsol": 72.26}], "agreement": {"margin": 0.1, "all methods": {"on_each_member's_sign": {"agree": 5, "disagree": 0}, "on_each_pair's_order": {"agree": 3, "disagree": 0, "too_close_to_tell": 7}}, "RPBE against r²SCAN": {"on_each_member's_sign": {"agree": 5, "disagree": 0}, "on_each_pair's_order": {"agree": 3, "disagree": 0, "too_close_to_tell": 7}, "mean_difference": 0.056, "mean_absolute_difference_as_percent_of_the_mean_size": 0.1, "mean_absolute_difference_in_changes_between_members_as_percent_of_their_mean_size": 31.5}, "PBEsol against r²SCAN": {"on_each_member's_sign": {"agree": 5, "disagree": 0}, "on_each_pair's_order": {"agree": 3, "disagree": 0, "too_close_to_tell": 7}, "mean_difference": 0.006, "mean_absolute_difference_as_percent_of_the_mean_size": 0.0, "mean_absolute_difference_in_changes_between_members_as_percent_of_their_mean_size": 35.2}}}, {"quantity": "shift from free AlEt3's Al bonded to 3 C, in eV", "methods_and_checks": ["Plane-wave PAW DFT in VASP 6.6.1, as the difference of total energies with and without a core hole, corrected on a surface for the hole's periodic images. Each functional takes the same structure, which r²SCAN+rVV10 in our DFT code relaxed, mostly from a learned potential's proposal. Each element's binding energies are tied to one measured line, so the functionals' agreement on their size shows little, and it's their changes between members that test them. The runs have a frozen core, and on our test molecules r²SCAN's 2p shifts of Al, Si, P and S were on average 6 to 7% larger than all-electron PySCF's, by up to 0.6 eV, and some metals' were off by as large a share or more. A small shift whose initial- and final-state parts nearly cancel can be off by a larger one. A member with unlike atoms of an element gives the sort that its note names. Unless the quantity names an element, that atom can be of another element from one member to the next, as the one that binds comes first. Outside metals each face has its own zero, its vacuum level, so a change of binding energy between faces includes that of their potentials, and spectra wouldn't show it as it stands. Members can differ in their site and coverage, and their own records have the known errors."], "members": [{"member": "bare C54-TiSi₂(001)", "note": "2p3/2 of Al in AlEt3, bonded to 3 C, and to Si and Ti of the surface; counted from free AlEt3's Al bonded to 3 C; its sort is unchecked against measurements", "r²SCAN": -2.75, "RPBE": -2.78, "PBEsol": -2.68}, {"member": "bare CoSi₂(111), ending in a Si–Co–Si trilayer", "note": "2p3/2 of Al in AlEt3, bonded to 3 C, and to Si and Co of the surface; counted from free AlEt3's Al bonded to 3 C; its sort is unchecked against measurements", "r²SCAN": -1.14, "RPBE": -1.24, "PBEsol": -1.17}, {"member": "bare NiSi(010), in the setting Pnma, whose b is the shortest axis", "note": "2p3/2 of Al in AlEt3, bonded to 3 C, and to 2 Ni of the surface; counted from free AlEt3's Al bonded to 3 C; its sort is unchecked against measurements", "r²SCAN": -1.91, "RPBE": -1.98, "PBEsol": -1.87}, {"member": "bare NiAl(110)", "note": "2p3/2 of Al in AlEt3, bonded to 3 C, and to 2 Ni and Al of the surface; counted from free AlEt3's Al bonded to 3 C; its sort is unchecked against measurements", "r²SCAN": -1.79, "RPBE": -1.87, "PBEsol": -1.75}, {"member": "bare RuAl(110)", "note": "2p3/2 of Al in AlEt3, bonded to 3 C, and to 2 Ru and Al of the surface; counted from free AlEt3's Al bonded to 3 C; its sort is unchecked against measurements", "r²SCAN": -1.9, "RPBE": -1.95, "PBEsol": -1.82}], "agreement": {"margin": 0.1, "all methods": {"on_each_member's_sign": {"agree": 5, "disagree": 0}, "on_each_pair's_order": {"agree": 8, "disagree": 0, "too_close_to_tell": 2}}, "RPBE against r²SCAN": {"on_each_member's_sign": {"agree": 5, "disagree": 0}, "on_each_pair's_order": {"agree": 8, "disagree": 0, "too_close_to_tell": 2}, "mean_difference": -0.066, "mean_absolute_difference_as_percent_of_the_mean_size": 3.5, "mean_absolute_difference_in_changes_between_members_as_percent_of_their_mean_size": 5.1}, "PBEsol against r²SCAN": {"on_each_member's_sign": {"agree": 5, "disagree": 0}, "on_each_pair's_order": {"agree": 8, "disagree": 0, "too_close_to_tell": 2}, "mean_difference": 0.04, "mean_absolute_difference_as_percent_of_the_mean_size": 2.7, "mean_absolute_difference_in_changes_between_members_as_percent_of_their_mean_size": 7.5}}}, {"quantity": "C 1s binding energy from the Fermi level, in eV", "methods_and_checks": ["Plane-wave PAW DFT in VASP 6.6.1, as the difference of total energies with and without a core hole, corrected on a surface for the hole's periodic images. Each functional takes the same structure, which r²SCAN+rVV10 in our DFT code relaxed, mostly from a learned potential's proposal. Each element's binding energies are tied to one measured line, so the functionals' agreement on their size shows little, and it's their changes between members that test them. The runs have a frozen core, and on our test molecules r²SCAN's 2p shifts of Al, Si, P and S were on average 6 to 7% larger than all-electron PySCF's, by up to 0.6 eV, and some metals' were off by as large a share or more. A small shift whose initial- and final-state parts nearly cancel can be off by a larger one. A member with unlike atoms of an element gives the sort that its note names. Unless the quantity names an element, that atom can be of another element from one member to the next, as the one that binds comes first. Outside metals each face has its own zero, its vacuum level, so a change of binding energy between faces includes that of their potentials, and spectra wouldn't show it as it stands. Members can differ in their site and coverage, and their own records have the known errors."], "members": [{"member": "bare C54-TiSi₂(001)", "note": "1s of C in AlEt3, bonded to 2 H, C and Al, and to Ti of the surface; its sort is unchecked against measurements", "r²SCAN": 284.07, "RPBE": 284.06, "PBEsol": 284.13}, {"member": "bare CoSi₂(111), ending in a Si–Co–Si trilayer", "note": "1s of C in AlEt3, bonded to 2 H, C and Al, and to Co of the surface; its sort is unchecked against measurements", "r²SCAN": 283.92, "RPBE": 284.0, "PBEsol": 284.12}, {"member": "bare NiSi(010), in the setting Pnma, whose b is the shortest axis", "note": "1s of C in AlEt3, bonded to 2 H, C and Al, and to Ni of the surface; its sort is unchecked against measurements", "r²SCAN": 283.67, "RPBE": 283.73, "PBEsol": 283.81}, {"member": "bare NiAl(110)", "note": "1s of C in AlEt3, bonded to 2 H, C and Al, and to Al of the surface; its sort is unchecked against measurements", "r²SCAN": 283.5, "RPBE": 283.58, "PBEsol": 283.67}, {"member": "bare RuAl(110)", "note": "1s of C in AlEt3, bonded to 2 H, C and Al, and to Ru of the surface; the mean of 1 at 283.38 and 1 at 284.06 in r²SCAN; its sort is unchecked against measurements", "r²SCAN": 283.72, "RPBE": 283.79, "PBEsol": 283.88}], "agreement": {"margin": 0.1, "all methods": {"on_each_member's_sign": {"agree": 5, "disagree": 0}, "on_each_pair's_order": {"agree": 8, "disagree": 0, "too_close_to_tell": 2}}, "RPBE against r²SCAN": {"on_each_member's_sign": {"agree": 5, "disagree": 0}, "on_each_pair's_order": {"agree": 8, "disagree": 0, "too_close_to_tell": 2}, "mean_difference": 0.056, "mean_absolute_difference_as_percent_of_the_mean_size": 0.0, "mean_absolute_difference_in_changes_between_members_as_percent_of_their_mean_size": 14.4}, "PBEsol against r²SCAN": {"on_each_member's_sign": {"agree": 5, "disagree": 0}, "on_each_pair's_order": {"agree": 8, "disagree": 0, "too_close_to_tell": 2}, "mean_difference": 0.146, "mean_absolute_difference_as_percent_of_the_mean_size": 0.1, "mean_absolute_difference_in_changes_between_members_as_percent_of_their_mean_size": 22.3}}}, {"quantity": "shift from free AlEt3's C bonded to 2 H, C and Al, in eV", "methods_and_checks": ["Plane-wave PAW DFT in VASP 6.6.1, as the difference of total energies with and without a core hole, corrected on a surface for the hole's periodic images. Each functional takes the same structure, which r²SCAN+rVV10 in our DFT code relaxed, mostly from a learned potential's proposal. Each element's binding energies are tied to one measured line, so the functionals' agreement on their size shows little, and it's their changes between members that test them. The runs have a frozen core, and on our test molecules r²SCAN's 2p shifts of Al, Si, P and S were on average 6 to 7% larger than all-electron PySCF's, by up to 0.6 eV, and some metals' were off by as large a share or more. A small shift whose initial- and final-state parts nearly cancel can be off by a larger one. A member with unlike atoms of an element gives the sort that its note names. Unless the quantity names an element, that atom can be of another element from one member to the next, as the one that binds comes first. Outside metals each face has its own zero, its vacuum level, so a change of binding energy between faces includes that of their potentials, and spectra wouldn't show it as it stands. Members can differ in their site and coverage, and their own records have the known errors."], "members": [{"member": "bare C54-TiSi₂(001)", "note": "1s of C in AlEt3, bonded to 2 H, C and Al, and to Ti of the surface; counted from free AlEt3's C bonded to 2 H, C and Al; its sort is unchecked against measurements", "r²SCAN": -1.53, "RPBE": -1.61, "PBEsol": -1.5}, {"member": "bare CoSi₂(111), ending in a Si–Co–Si trilayer", "note": "1s of C in AlEt3, bonded to 2 H, C and Al, and to Co of the surface; counted from free AlEt3's C bonded to 2 H, C and Al; its sort is unchecked against measurements", "r²SCAN": -0.15, "RPBE": -0.27, "PBEsol": -0.16}, {"member": "bare NiSi(010), in the setting Pnma, whose b is the shortest axis", "note": "1s of C in AlEt3, bonded to 2 H, C and Al, and to Ni of the surface; counted from free AlEt3's C bonded to 2 H, C and Al; its sort is unchecked against measurements", "r²SCAN": -0.97, "RPBE": -1.06, "PBEsol": -0.93}, {"member": "bare NiAl(110)", "note": "1s of C in AlEt3, bonded to 2 H, C and Al, and to Al of the surface; counted from free AlEt3's C bonded to 2 H, C and Al; its sort is unchecked against measurements", "r²SCAN": -1.03, "RPBE": -1.14, "PBEsol": -1.0}, {"member": "bare RuAl(110)", "note": "1s of C in AlEt3, bonded to 2 H, C and Al, and to Ru of the surface; the mean of 1 at -1.24 and 1 at -0.56 in r²SCAN; counted from free AlEt3's C bonded to 2 H, C and Al; its sort is unchecked against measurements", "r²SCAN": -0.9, "RPBE": -0.97, "PBEsol": -0.8}], "agreement": {"margin": 0.1, "all methods": {"on_each_member's_sign": {"agree": 5, "disagree": 0}, "on_each_pair's_order": {"agree": 8, "disagree": 0, "too_close_to_tell": 2}}, "RPBE against r²SCAN": {"on_each_member's_sign": {"agree": 5, "disagree": 0}, "on_each_pair's_order": {"agree": 8, "disagree": 0, "too_close_to_tell": 2}, "mean_difference": -0.094, "mean_absolute_difference_as_percent_of_the_mean_size": 10.3, "mean_absolute_difference_in_changes_between_members_as_percent_of_their_mean_size": 4.5}, "PBEsol against r²SCAN": {"on_each_member's_sign": {"agree": 5, "disagree": 0}, "on_each_pair's_order": {"agree": 8, "disagree": 0, "too_close_to_tell": 2}, "mean_difference": 0.038, "mean_absolute_difference_as_percent_of_the_mean_size": 4.6, "mean_absolute_difference_in_changes_between_members_as_percent_of_their_mean_size": 8.0}}}, {"quantity": "shift from free AlEt3's C bonded to 3 H and C, in eV", "methods_and_checks": ["Plane-wave PAW DFT in VASP 6.6.1, as the difference of total energies with and without a core hole, corrected on a surface for the hole's periodic images. Each functional takes the same structure, which r²SCAN+rVV10 in our DFT code relaxed, mostly from a learned potential's proposal. Each element's binding energies are tied to one measured line, so the functionals' agreement on their size shows little, and it's their changes between members that test them. The runs have a frozen core, and on our test molecules r²SCAN's 2p shifts of Al, Si, P and S were on average 6 to 7% larger than all-electron PySCF's, by up to 0.6 eV, and some metals' were off by as large a share or more. A small shift whose initial- and final-state parts nearly cancel can be off by a larger one. A member with unlike atoms of an element gives the sort that its note names. Unless the quantity names an element, that atom can be of another element from one member to the next, as the one that binds comes first. Outside metals each face has its own zero, its vacuum level, so a change of binding energy between faces includes that of their potentials, and spectra wouldn't show it as it stands. Members can differ in their site and coverage, and their own records have the known errors."], "members": [{"member": "bare C54-TiSi₂(001)", "note": "1s of C in AlEt3, bonded to 3 H and C, and to Ti of the surface; counted from free AlEt3's C bonded to 3 H and C; its sort is unchecked against measurements", "r²SCAN": -1.65, "RPBE": -1.75, "PBEsol": -1.64}, {"member": "bare CoSi₂(111), ending in a Si–Co–Si trilayer", "note": "1s of C in AlEt3, bonded to 3 H and C; the mean of 2 at -1.18 and 1 at -0.92 in r²SCAN; counted from free AlEt3's C bonded to 3 H and C; its sort is unchecked against measurements", "r²SCAN": -1.09, "RPBE": -1.18, "PBEsol": -1.1}, {"member": "bare NiSi(010), in the setting Pnma, whose b is the shortest axis", "note": "1s of C in AlEt3, bonded to 3 H and C; the mean of 1 at -1.46 and 2 at -1.49 in r²SCAN; counted from free AlEt3's C bonded to 3 H and C; its sort is unchecked against measurements", "r²SCAN": -1.48, "RPBE": -1.56, "PBEsol": -1.47}, {"member": "bare NiAl(110)", "note": "1s of C in AlEt3, bonded to 3 H and C; counted from free AlEt3's C bonded to 3 H and C; its own record has a doubt; its sort is unchecked against measurements. With a hole in every cell the work function is under 2 eV, so the species probably draws too many electrons.", "r²SCAN": -1.13, "RPBE": -1.16, "PBEsol": -1.07}, {"member": "bare RuAl(110)", "note": "1s of C in AlEt3, bonded to 3 H and C; counted from free AlEt3's C bonded to 3 H and C; its sort is unchecked against measurements", "r²SCAN": -1.49, "RPBE": -1.59, "PBEsol": -1.45}], "agreement": {"margin": 0.1, "all methods": {"on_each_member's_sign": {"agree": 5, "disagree": 0}, "on_each_pair's_order": {"agree": 8, "disagree": 0, "too_close_to_tell": 2}}, "RPBE against r²SCAN": {"on_each_member's_sign": {"agree": 5, "disagree": 0}, "on_each_pair's_order": {"agree": 8, "disagree": 0, "too_close_to_tell": 2}, "mean_difference": -0.08, "mean_absolute_difference_as_percent_of_the_mean_size": 5.8, "mean_absolute_difference_in_changes_between_members_as_percent_of_their_mean_size": 10.8}, "PBEsol against r²SCAN": {"on_each_member's_sign": {"agree": 5, "disagree": 0}, "on_each_pair's_order": {"agree": 8, "disagree": 0, "too_close_to_tell": 2}, "mean_difference": 0.022, "mean_absolute_difference_as_percent_of_the_mean_size": 1.9, "mean_absolute_difference_in_changes_between_members_as_percent_of_their_mean_size": 11.5}}}, {"quantity": "shift from the substrate's own line, of a surface atom that the species has changed, in eV", "methods_and_checks": ["Plane-wave PAW DFT in VASP 6.6.1, as the difference of total energies with and without a core hole, corrected on a surface for the hole's periodic images. Each functional takes the same structure, which r²SCAN+rVV10 in our DFT code relaxed, mostly from a learned potential's proposal. Each element's binding energies are tied to one measured line, so the functionals' agreement on their size shows little, and it's their changes between members that test them. The runs have a frozen core, and on our test molecules r²SCAN's 2p shifts of Al, Si, P and S were on average 6 to 7% larger than all-electron PySCF's, by up to 0.6 eV, and some metals' were off by as large a share or more. A small shift whose initial- and final-state parts nearly cancel can be off by a larger one. A member with unlike atoms of an element gives the sort that its note names. Unless the quantity names an element, that atom can be of another element from one member to the next, as the one that binds comes first. Outside metals each face has its own zero, its vacuum level, so a change of binding energy between faces includes that of their potentials, and spectra wouldn't show it as it stands. Members can differ in their site and coverage, and their own records have the known errors."], "members": [{"member": "bare C54-TiSi₂(001)", "note": "2p3/2 of surface Ti bonded to H and 8 Si, and to C and Al of the species; its sort is unchecked against measurements", "r²SCAN": 0.72, "RPBE": 0.65, "PBEsol": 0.66}, {"member": "bare CoSi₂(111), ending in a Si–Co–Si trilayer", "note": "2p3/2 of surface Co bonded to 6 Si, and to C and Al of the species; its sort is unchecked against measurements", "r²SCAN": -0.08, "RPBE": -0.11, "PBEsol": -0.09}, {"member": "bare NiSi(010), in the setting Pnma, whose b is the shortest axis", "note": "2p3/2 of surface Ni bonded to 4 Si, and to C and Al of the species; its sort is unchecked against measurements", "r²SCAN": -0.52, "RPBE": -0.51, "PBEsol": -0.5}, {"member": "bare NiAl(110)", "note": "2p3/2 of surface Al bonded to 6 Ni and 2 Al, and to C and Al of the species; its sort is unchecked against measurements", "r²SCAN": 0.19, "RPBE": 0.2, "PBEsol": 0.2}, {"member": "bare RuAl(110)", "note": "3d5/2 of surface Ru bonded to 6 Al and 4 Ru, and to C and Al of the species; its sort is unchecked against measurements", "r²SCAN": 0.26, "RPBE": 0.24, "PBEsol": 0.23}], "agreement": {"margin": 0.1, "all methods": {"on_each_member's_sign": {"agree": 4, "disagree": 0, "too_close_to_tell": 1}, "on_each_pair's_order": {"agree": 9, "disagree": 0, "too_close_to_tell": 1}}, "RPBE against r²SCAN": {"on_each_member's_sign": {"agree": 4, "disagree": 0, "too_close_to_tell": 1}, "on_each_pair's_order": {"agree": 9, "disagree": 0, "too_close_to_tell": 1}, "mean_difference": -0.02, "mean_absolute_difference_as_percent_of_the_mean_size": 7.9, "mean_absolute_difference_in_changes_between_members_as_percent_of_their_mean_size": 7.1}, "PBEsol against r²SCAN": {"on_each_member's_sign": {"agree": 4, "disagree": 0, "too_close_to_tell": 1}, "on_each_pair's_order": {"agree": 9, "disagree": 0, "too_close_to_tell": 1}, "mean_difference": -0.014, "mean_absolute_difference_as_percent_of_the_mean_size": 7.3, "mean_absolute_difference_in_changes_between_members_as_percent_of_their_mean_size": 7.1}}}]}